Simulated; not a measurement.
{"formula": "MoMnGaC", "space_group": "P6_3mc", "property": "magnetic ground state among collinear orders", "method": {"name": "r²SCAN", "program": "dft", "known_error": "On metals of V to Ni other than oxides and halides in our tests, it told rightly whether a magnet has a net moment or is an antiferromagnet in 82 of 96, made strong magnets' net moments 14% too large on average, and gave moments to 13 of 22 that have no magnetic order. Its competing phases and elements may have used any of our builds. Put on one zero, their energies agreed within 0.13 meV per atom in nine of ten, but about one magnetic run in fifty ended in another state."}, "notes": ["The moments are spins alone, and a site's is that within a sphere whose radius is about 0.4 of its atom's shortest bond.", "Moments that are too large can reverse the polarisation's sign, as they do in iron.", "In our tests r²SCAN made most magnetic metals' net moments too large, a few by over half. A weak moment can be several times too large, and even a large one may not be real."], "caution": "Some of these results are doubtful; see the notes after them.", "structure": {"cell": {"a": 2.993, "c": 12.676}, "sites": [["Mo", "2b", "1/3", "2/3", 0], ["Mn", "2b", "1/3", "2/3", 0.3254], ["Ga", "2b", "1/3", "2/3", 0.6673], ["C", "2a", 0, 0, 0.4042]], "relaxed_in": "r²SCAN", "starting_structure": "a calculated one from the Open Quantum Materials Database"}, "values": {"magnetic_order": "ferromagnetic", "kind_of_order_is_decided_in_this_method": true, "net_moment_μB_per_formula_unit": 2.08, "magnetisation_T": 0.49, "site_moments_μB": {"Mo": -0.13, "Mn": 2.31, "Ga": -0.06, "C": -0.12}, "spin_polarisation_at_fermi_level_percent": -57, "list_of_orders": [{"order": "parallel spins", "energy_meV_per_magnetic_atom": 0}, {"order": "spins opposed in none of the Mn–Mn pairs at 2.99 Å and half at 6.57 Å", "energy_meV_per_magnetic_atom": 6.8}, {"order": "spins opposed in none of the Mn–Mn pairs at 2.99 Å and all at 6.57 Å", "energy_meV_per_magnetic_atom": 18.0}, {"order": "spins opposed in 1/3 of the Mn–Mn pairs at 2.99 Å and 5/6 at 6.57 Å", "energy_meV_per_magnetic_atom": 78}]}, "ground_state": {"method": "r²SCAN", "program": "dft", "energy_above_hull_meV_per_atom": 54}, "notes_on_the_results": {"notes": ["By their coarse meshes of k-points, the list's energies can be several meV off.", "The polarisation is averaged over about 0.1 eV, and is negative since it favours the minority spin.", "This is the lowest state found from 14 collinear starts. The list's distances and energies, per Mn, are from rougher runs with fewer k-points, on the structure relaxed from parallel spins. With the two compared states relaxed and with the full k-points, the best other state lies 5.8 meV per Mn higher. The list leaves out further states, from +99 up."]}}